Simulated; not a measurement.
{"formula": "NbCo4Rh", "space_group": "F-43m", "property": "band gap", "method": {"name": "HSE06, without phonons or spin–orbit coupling", "program": "dft", "known_error": "In our tests HSE06 closed several narrow gaps, of up to 0.3 eV, and an optical one of 0.75 eV. A zero can also be false where the real crystal has a lower symmetry."}, "notes": ["The remaining notes are on the crystal's structure and ground state.", "r²SCAN puts the magnetic metals Cr, Fe and Co too low in energy beside many of their compounds, so one that has been made can seem unstable, most of all where that element is among its competing phases.", "r²SCAN can give a metal moments that are too large, or that the real one lacks, and can choose the wrong order."], "values": {"band_gap_eV": 0.0}, "structure": {"cell": {"a": 6.674}, "sites": [["Nb", "4a", 0, 0, 0], ["Co", "16e", 0.6249, 0.6249, 0.6249], ["Rh", "4c", 0.25, 0.25, 0.25]], "relaxed_in": "r²SCAN", "starting_structure": "a calculated one from the Alexandria database"}, "ground_state": {"method": "r²SCAN", "program": "dft", "energy_above_hull_meV_per_atom": 8, "band_gap_eV": 0.0, "magnetic_order": "ferromagnetic"}, "notes_on_the_results": {"notes": ["Neither spin has a gap at the Fermi level in HSE06."]}, "run_times": {"this_property": ["HSE06 single point with band energies (6 atoms, 6×6×6 k-mesh, bands at 7 k-points, spin-polarised): 36 s on 16 vCPUs (AMD EPYC).", "HSE06 single point (6 atoms, 6×6×6 k-mesh, spin-polarised): 29 s on 16 vCPUs (AMD EPYC).", "Together these used 17 vCPU-minutes."]}}